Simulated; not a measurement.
{"formula": "MnNi5Zn2", "space_group": "I4/mmm", "property": "altermagnetism and spin splitting", "method": {"name": "r²SCAN", "program": "dft", "known_error": "Its classing of a given order agreed with a second analysis for all 137 antiferromagnets in our tests, so it is as sure as the calculated order and structure."}, "notes": ["The remaining notes are on the crystal's structure and ground state.", "r²SCAN can give a metal moments that are too large, or that the real one lacks, and can choose the wrong order."], "values": {"is_altermagnet": false, "largest_spin_moment_within_a_sphere_μB": 3.56}, "structure": {"cell": {"a": 3.654, "c": 13.666}, "sites": [["Mn", "2a", 0, 0, 0], ["Ni", "2b", 0, 0, 0.5], ["Ni", "8g", 0, 0.5, 0.1242], ["Zn", "4e", 0, 0, 0.2498]], "relaxed_in": "r²SCAN", "starting_structure": "a calculated one from the Alexandria database"}, "ground_state": {"method": "r²SCAN", "program": "dft", "energy_above_hull_meV_per_atom": 38, "magnetic_order": "antiferromagnetic"}, "notes_on_the_results": {"notes": ["In the calculated order, spins are parallel out to 5.78 Å, and opposed in all of the Mn–Ni1 pairs at 6.83 Å and in 2/3 of the Mn–Mn pairs at 7.31 Å. That leaves out the Ni atoms with smaller moments. An element's sites are numbered as they come in the structure. The real crystal's pattern can be another.", "It isn't an altermagnet, since a translation takes one spin's atoms to the other's, which makes the two spins' bands the same at every k-point. None of the orders that were searched is one."]}}